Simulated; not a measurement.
{"series": "Knocking Si, kicked with any ligands of its own, off bare β-Si₃N₄(10-10), along the normal, after a modification (1 in the cell, or 0.8 per nm²)", "what_changes": "the modifier, and with it the site", "about": "These values are gathered from the members' own records, and the series may have further members that aren't given here. A pair of members is compared in the methods that have both. The methods disagree on it if two put it in opposite orders, each by more than any stated margin, and it's otherwise too close to tell if one is within that margin. Signs are counted likewise. A percentage is null where the mean size is within the margin. Agreement between methods doesn't show that they're right.", "quantities": [{"quantity": "the least kick that takes it off, in eV", "methods_and_checks": ["Molecular dynamics in r²SCAN in VASP, on few k-points, with each threshold found to within 3%. Where surfaces are compared, each has one site, chosen for its few bonds to the host, and beside a foreign atom if any is. It needn't be the easiest site. A group's atoms all get the same velocity, and the threshold for a recoil of just one of them could be quite different. A sample was searched again in other functionals. Three thresholds in r²SCAN were checked against electron-beam damage. A threshold's largest part is the energy to free an atom, which was checked by 24 elements' cohesive energies, without zero-point or spin–orbit terms. In r²SCAN those are a mean of 0.36 eV (6%) off, and the differences between elements 0.51 eV (25%), of which 94% have the right sign. The three thresholds meet the marks that were set beforehand, and those differences miss theirs, of 20%. Neither check has a surface of this sort, so it's unchecked."], "members": [{"member": "2 N replaced by 3 O: Si from atom 67, with 4 bonds to N and O", "r²SCAN": 21.7}, {"member": "added HF: SiF from atom 90, with 3 bonds to N", "r²SCAN": 14.6}]}, {"quantity": "the frozen removal energy, in eV", "methods_and_checks": ["In VASP, on few k-points. The energy to take the kicked atoms far away with every atom frozen, theirs and the slab's, as single points on the r²SCAN structure. The slab and the free atoms are each neutral, and each the lowest that a few starting spins led to. The other methods start from r²SCAN's electronic states, and only rVV10 has long-range dispersion. Nothing relaxes, so it's more than a desorption energy. It can't be measured."], "members": [{"member": "2 N replaced by 3 O: Si from atom 67, with 4 bonds to N and O", "r²SCAN": 16.85, "r²SCAN+rVV10": 17.03, "PBEsol": 17.04, "RPBE": 15.32, "HSE06": 17.43}, {"member": "added HF: SiF from atom 90, with 3 bonds to N", "r²SCAN": 12.45, "r²SCAN+rVV10": 12.64, "PBEsol": 12.33, "RPBE": 10.99, "HSE06": 12.94}], "agreement": {"margin": 0.1, "all methods": {"on_each_member's_sign": {"agree": 2, "disagree": 0}, "on_each_pair's_order": {"agree": 1, "disagree": 0}}, "r²SCAN+rVV10 against r²SCAN": {"on_each_member's_sign": {"agree": 2, "disagree": 0}, "on_each_pair's_order": {"agree": 1, "disagree": 0}, "mean_difference": 0.185, "mean_absolute_difference_as_percent_of_the_mean_size": 1.3, "mean_absolute_difference_in_changes_between_members_as_percent_of_their_mean_size": 0.2}, "PBEsol against r²SCAN": {"on_each_member's_sign": {"agree": 2, "disagree": 0}, "on_each_pair's_order": {"agree": 1, "disagree": 0}, "mean_difference": 0.035, "mean_absolute_difference_as_percent_of_the_mean_size": 1.1, "mean_absolute_difference_in_changes_between_members_as_percent_of_their_mean_size": 7.0}, "RPBE against r²SCAN": {"on_each_member's_sign": {"agree": 2, "disagree": 0}, "on_each_pair's_order": {"agree": 1, "disagree": 0}, "mean_difference": -1.5, "mean_absolute_difference_as_percent_of_the_mean_size": 10.2, "mean_absolute_difference_in_changes_between_members_as_percent_of_their_mean_size": 1.6}, "HSE06 against r²SCAN": {"on_each_member's_sign": {"agree": 2, "disagree": 0}, "on_each_pair's_order": {"agree": 1, "disagree": 0}, "mean_difference": 0.535, "mean_absolute_difference_as_percent_of_the_mean_size": 3.7, "mean_absolute_difference_in_changes_between_members_as_percent_of_their_mean_size": 2.0}}}]}